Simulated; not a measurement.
{"series": "RuAl(110) | about 7.5 Cl atoms per nm² | another conductor", "what_changes": "that conductor, and with it the match of the lattices", "about": "These values are gathered from the members' own records, and the series may have further members that aren't given here. A pair of members is compared in the methods that have both. The methods disagree on it if two put it in opposite orders, each by more than any stated margin, and it's otherwise too close to tell if one is within that margin. Signs are counted likewise. A percentage is null where the mean size is within the margin. Agreement between methods doesn't show that they're right.", "quantities": [{"quantity": "the specific resistance at 300 K, in fΩ m²", "methods_and_checks": ["Landauer transmission at zero bias between perfect leads, by plane-wave DFT, with every method on one structure. The value is 1/G − (1/G₁ + 1/G₂)/2, where G₁ and G₂ are the ballistic conductances of the two leads alone. A join with foreign atoms is in the lowest form that was found with the conductors' faces free to rearrange, and not as a process would leave it. Leads of one conductor are aligned or twinned, so their clean join has no ordinary grain boundary and little or no resistance, whereas two conductors' has its own. Its values can differ twofold between nearly tied forms, or between repeats. This method missed its lab check. On sharp joins of 27 pairs of elemental metals, the main method differed from the resistances measured in cold, mostly sputtered multilayers by a factor of 1.8 on average, with 16 too high, and several off by over threefold. A magnet counted by a quarter of the sum of its two spins' resistances. Without the 4 pairs that mix most in those samples the mean factor was 1.6. Where two pairs' measurements differ by over 75%, it ordered them rightly 83% of the time. Through a layer of h-BN it was many orders of magnitude under the one measurement, whose transferred sheet may not have been in clean contact. We found no usable measurement for a conducting liner, a residue or a compound's join."], "members": [{"member": "Ru(0001)", "note": "It has 7.2 per nm². 15:8 cells of Ru:RuAl, with their closest rows 0° apart and strains of up to 2.0%. From the bottom up, the repeat's layers of atoms around the Cl are 15 Ru / 15 Ru / 6 Ru + 4 Cl + 2 Al (over 1.0 Å) / 1 Cl / 6 Al + 4 Ru + 2 Cl / 8 Al + 8 Ru / 8 Al + 8 Ru, with 2.1, 2.2, 1.1, 1.2, 2.1 and 2.1 Å between their mean heights. The plane there that the fewest bonds between the leads' atoms cross has 33% as many as in the lower crystal, counting a bond as fading from 2.72 to 3.04 Å. Other forms, in r²SCAN: 2.85 (0.01 J/m² higher) and 2.75 (0.01 J/m² higher).", "r²SCAN": 2.7, "PBEsol": 2.54, "LAK": 2.89}, {"member": "RuAl(110)", "note": "It has 7.9 per nm². From the bottom up, the repeat's layers of atoms around the Cl are 5 Al + 5 Ru / 5 Al + 5 Ru / 5 Cl (over 0.7 Å) / 5 Al + 5 Ru / 5 Al + 5 Ru, with 2.1, 2.2, 2.4 and 2.1 Å between their mean heights. One plane there is crossed by no bond of under 2.97 Å between the leads' atoms. Other forms, in r²SCAN: 2.48 (0.08 J/m² higher, and with moments of up to 0.3 μB) and 2.47 (0.08 J/m² higher, and with moments of up to 0.3 μB).", "r²SCAN": 3.86, "PBEsol": 3.13, "LAK": 4.85}], "agreement": {"margin": 0.02, "all methods": {"on_each_member's_sign": {"agree": 2, "disagree": 0}, "on_each_pair's_order": {"agree": 1, "disagree": 0}}, "PBEsol against r²SCAN": {"on_each_member's_sign": {"agree": 2, "disagree": 0}, "on_each_pair's_order": {"agree": 1, "disagree": 0}, "mean_difference": -0.445, "mean_absolute_difference_as_percent_of_the_mean_size": 13.6, "mean_absolute_difference_in_changes_between_members_as_percent_of_their_mean_size": 49.1}, "LAK against r²SCAN": {"on_each_member's_sign": {"agree": 2, "disagree": 0}, "on_each_pair's_order": {"agree": 1, "disagree": 0}, "mean_difference": 0.59, "mean_absolute_difference_as_percent_of_the_mean_size": 18.0, "mean_absolute_difference_in_changes_between_members_as_percent_of_their_mean_size": 69.0}}}, {"quantity": "the least work of separation that was found, with the foreign atoms free to take either face, in J/m²", "methods_and_checks": ["Plane-wave DFT, at 0 K, with the other methods as single points. A join with foreign atoms is in the lowest form that was found with the conductors' faces free to rearrange, and not as a process would leave it. Leads of one conductor are aligned or twinned, so their clean join has no ordinary grain boundary and little or no resistance, whereas two conductors' has its own. Its values can differ twofold between nearly tied forms, or between repeats. The work of separation is the least that was found for a cut at the join, with the foreign atoms free to take any place on either face, so a fast crack may need more. The leads' atoms only relax after each such move, though that can rebuild a face. None comes from or goes to the bulk on parting, so the faces keep any vacancies of the join. Works of adhesion missed our lab check, on 12 similar pairs, nearly all with Cu. Clean cells at 0 K differed from the measurements, most of which were made hot, by 99% of their size on average (10 too high)."], "members": [{"member": "Ru(0001)", "note": "It has 7.2 per nm². 15:8 cells of Ru:RuAl, with their closest rows 0° apart and strains of up to 2.0%. From the bottom up, the repeat's layers of atoms around the Cl are 15 Ru / 15 Ru / 6 Ru + 4 Cl + 2 Al (over 1.0 Å) / 1 Cl / 6 Al + 4 Ru + 2 Cl / 8 Al + 8 Ru / 8 Al + 8 Ru, with 2.1, 2.2, 1.1, 1.2, 2.1 and 2.1 Å between their mean heights. The plane there that the fewest bonds between the leads' atoms cross has 33% as many as in the lower crystal, counting a bond as fading from 2.72 to 3.04 Å. On parting, 1 Ru of the leads moved by over 1 Å (up to 2.6), and the work includes whatever that rebuilding gains.", "r²SCAN": 1.89, "PBEsol": 2.05, "RPBE": 1.32}, {"member": "RuAl(110)", "note": "It has 7.9 per nm². From the bottom up, the repeat's layers of atoms around the Cl are 5 Al + 5 Ru / 5 Al + 5 Ru / 5 Cl (over 0.7 Å) / 5 Al + 5 Ru / 5 Al + 5 Ru, with 2.1, 2.2, 2.4 and 2.1 Å between their mean heights. One plane there is crossed by no bond of under 2.97 Å between the leads' atoms. A small or negative work, as in RPBE, is unsure, since these methods have no long-range dispersion and only r²SCAN relaxed the gap.", "r²SCAN": 0.38, "PBEsol": 0.5, "RPBE": 0.0}], "agreement": {"margin": 0.05, "all methods": {"on_each_member's_sign": {"agree": 1, "disagree": 0, "too_close_to_tell": 1}, "on_each_pair's_order": {"agree": 1, "disagree": 0}}, "PBEsol against r²SCAN": {"on_each_member's_sign": {"agree": 2, "disagree": 0}, "on_each_pair's_order": {"agree": 1, "disagree": 0}, "mean_difference": 0.14, "mean_absolute_difference_as_percent_of_the_mean_size": 12.3, "mean_absolute_difference_in_changes_between_members_as_percent_of_their_mean_size": 2.6}, "RPBE against r²SCAN": {"on_each_member's_sign": {"agree": 1, "disagree": 0, "too_close_to_tell": 1}, "on_each_pair's_order": {"agree": 1, "disagree": 0}, "mean_difference": -0.475, "mean_absolute_difference_as_percent_of_the_mean_size": 41.9, "mean_absolute_difference_in_changes_between_members_as_percent_of_their_mean_size": 12.6}}}]}